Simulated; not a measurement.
{"formula": "Ru2Sb3Te", "space_group": "Pm", "property": "plasma frequency and Fermi velocity", "method": {"name": "r²SCAN", "program": "The DFT code and BoltzTraP2 26.3.1", "known_error": "In our tests on 28 metals, its plasma frequencies missed the measured ones by 13% in the median and were mostly too high, most of all in the magnets Fe and FeSn, at 1.7 and 2.6 times the measured."}, "notes": ["BoltzTraP2 interpolated the bands from 576 irreducible k-points. The sums over the Fermi surface are at 300 K, without spin–orbit coupling. The plasma frequency is Drude's, unscreened. All electrons are taken to have one mean free path λ, which isn't calculated. Correlations that make electrons heavier are left out.", "These are the figures of the magnetic order that is given, and can change much with that order.", "The remaining notes are on the crystal's structure and ground state.", "The magnetic orders were compared without spin–orbit coupling, which is strong on Ru, and can change which is lowest.", "r²SCAN can give a metal moments that are too large, or that the real one lacks, and can choose the wrong order."], "caution": "The crystal's structure or ground state is in some doubt; see the notes after the results.", "structure": {"cell": {"a": 5.854, "b": 3.392, "c": 6.666, "beta": 90.49}, "sites": [["Ru", "1a", 0, 0, 0], ["Ru", "1b", 0.4957, 0.5, 0.4971], ["Sb", "1a", 0.1851, 0, 0.6374], ["Sb", "1a", 0.8096, 0, 0.359], ["Sb", "1b", 0.6944, 0.5, 0.8491], ["Te", "1b", 0.3113, 0.5, 0.134]], "relaxed_in": "r²SCAN", "starting_structure": "a calculated one from the Open Quantum Materials Database"}, "values": {"plasma_frequency_eV": 1.66, "rms_fermi_velocity_1e5_m_per_s": 3.54, "resistivity_times_mean_free_path_1e-16_ohm_m2": 65.9, "lowest_plasma_frequency_eV": 0.77, "highest_plasma_frequency_eV": 2.54, "resistivity_times_mean_free_path_along_best_axis_1e-16_ohm_m2": 28.5, "resistivity_times_mean_free_path_along_worst_axis_1e-16_ohm_m2": 339}, "ground_state": {"method": "r²SCAN", "program": "dft", "energy_above_hull_meV_per_atom": 58, "magnetic_order": "antiferromagnetic", "kind_of_order_is_decided_in_this_method": false}, "notes_on_the_results": {"notes": ["The plasma frequency is 2.54 eV along b, 1.13 at 11° from the normal to the ab plane and 0.77 at 11° from a, with a root mean square of 1.66. On their own k-mesh, these sums have 0.19 states per eV and atom at the Fermi level.", "The resistivity times λ is 28.5 × 10⁻¹⁶ Ω m² along b, 133 at 7° from the normal to the ab plane and 339 at 7° from a, with a harmonic mean of 65.9.", "The remaining notes are on the crystal's structure and ground state.", "The magnetic order is undecided, since the lowest states are too close to rank with confidence."]}, "run_times": {"this_property": ["r²SCAN single point with band energies, 5 runs (12 atoms, 360 k-points, spin-polarised): from 39 s (bands at 80 k-points) to 2.3 min (bands at 576 k-points) on 16 vCPUs, summing to 8.0 min.", "BoltzTraP2, band interpolation and Boltzmann transport, 3 runs (12 atoms, 6 bands): from 3 s (80 irreducible k-points) to 5 s (576 irreducible k-points) on 4 vCPUs (AMD EPYC), summing to 11 s.", "Together these used 2.1 vCPU-hours."]}}